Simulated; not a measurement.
{"formula": "PbSeCl", "space_group": "C2/m", "property": "band gap", "method": {"name": "HSE06, without phonons or spin–orbit coupling, but for the values that name the coupling", "program": "dft", "known_error": "In our tests on ten halides of Tl or Pb, HSE06 without spin–orbit coupling missed the measured gap by 0.3 eV on average, either way."}, "notes": ["HSE06's band edges were sought on its k-mesh, at points where the ground state's bands lie at or near their edges, and where its own levels pointed to a narrower gap. So a place that symmetry doesn't fix is usually taken from those bands, and is only rough.", "The change that spin–orbit coupling makes to the gap is from HSE06 made self-consistent with it.", "In our tests on five halides of Tl or Pb, HSE06's gap with the coupling was 0.4 to 1.0 eV narrower than the measured one.", "Coordinates of k are in the reciprocal axes of the conventional cell."], "structure": {"cell": {"a": 9.793, "b": 4.428, "c": 8.201, "beta": 95.5}, "sites": [["Pb", "4i", 0.1689, 0, 0.2351], ["Se", "4i", 0.3863, 0, 0.5326], ["Cl", "4i", 0.1335, 0, 0.8476]], "relaxed_in": "r²SCAN+rVV10", "starting_structure": "a calculated one from the Alexandria database"}, "values": {"band_gap_eV": 1.72, "gap_type": "indirect", "valence_top_at": "zone-boundary point k = (1, 0, −0.5)", "conduction_bottom_at": "near k = (1.01, 0.27, −0.45)", "least_direct_gap_eV": 1.76, "least_direct_gap_at": "zone-boundary point k = (1, 0, −0.5)", "band_gap_with_spin_orbit_eV": 1.43, "least_direct_gap_with_spin_orbit_eV": 1.47}, "ground_state": {"method": "r²SCAN+rVV10", "program": "dft", "energy_above_hull_meV_per_atom": 57, "band_gap_eV": 1.3, "band_gap_with_spin_orbit_eV": 1.05, "magnetic_order": "none"}, "run_times": {"this_property": ["HSE06 single point with band energies, 2 runs (6 atoms): 8 s (24 k-points, bands at 3 k-points) and 24 s (98 k-points, bands at 4 k-points) on 16 vCPUs (Intel Xeon).", "HSE06+SOC single point with band energies (6 atoms, 24 k-points, bands at 3 k-points): 74 s on 16 vCPUs (Intel Xeon).", "Together these used 28 vCPU-minutes."]}}